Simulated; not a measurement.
{"formula": "Cs2NaAmI6", "space_group": "Fm-3m", "property": "refractive index and optical absorption", "method": {"name": "r²SCAN+rVV10 by independent particles, moved to HSE06's gap, without excitons, local fields, phonons or spin–orbit coupling", "program": "dft", "known_error": "We have no test on magnets, and in our tests on 54 other crystals with direct gaps over 1.2 eV, it missed the refractive index measured below the gap by 3% on average."}, "notes": ["Spin–orbit coupling, which is left out, splits a partly filled f shell, and may change the gap and this spectrum markedly.", "The onsets share the error of HSE06's gap. We have no test on such magnets, and in our tests on four magnetic dioxides of actinides HSE06 missed the measured gap by 0.3 eV on average.", "The remaining notes are on the crystal's structure and ground state.", "Nearly all the compounds of Am from which the hull is built are copies of like elements' compounds, so a missing competing phase is likelier than usual.", "A partly filled 5f shell has several states in r²SCAN, and a calculation can end in one that is up to 0.1 eV per atom above the lowest, with another gap and another ranking of the magnetic orders. In our tests against measurement, r²SCAN bound trivalent americium too weakly, by about 0.8 eV for each Am atom, and tetravalent by 0.4. So it can make americium divalent where it really isn't.", "The ground state's moments on americium are the spins alone, without the orbital moments that spin–orbit coupling brings. In trivalent americium, the usual kind, the orbital moment cancels the spin, so americium may really have no moment.", "r²SCAN puts the filled 5f levels of americium too high and the empty ones too low, so the real gap may be much wider than r²SCAN's, as it was by 1.5 to 2 eV in our tests of three dioxides.", "r²SCAN+rVV10 can choose the wrong magnetic order, or give one to a crystal that really has none."], "caution": "The crystal's structure or ground state is in some doubt; see the notes after the results.", "structure": {"cell": {"a": 12.218}, "sites": [["Cs", "8c", 0.25, 0.25, 0.25], ["Na", "4a", 0, 0, 0], ["Am", "4b", 0.5, 0.5, 0.5], ["I", "24e", 0.2501, 0, 0]], "relaxed_in": "r²SCAN+rVV10", "starting_structure": "a guess, made by putting other elements into another crystal's structure, with its cell estimated from like compounds, by learned potentials and a fit to DFT's volumes"}, "values": {"refractive_index_at_long_wavelengths": 1.89, "electronic_permittivity": 3.59, "refractive_index_at_589_nm": 1.89, "abbe_number": null, "onset_of_direct_absorption_at_1_per_μm_eV": 1.84, "onset_above_band_gap_eV": 0.13, "onset_of_direct_absorption_at_10_per_μm_eV": 2.07, "direct_absorption_at_589_nm_per_μm": 9.7, "efficiency_of_an_ideal_solar_cell_0.5_μm_thick_by_direct_absorption_percent": 22.7}, "ground_state": {"method": "r²SCAN+rVV10", "program": "dft", "energy_above_hull_meV_per_atom": 21, "magnetic_order": "ferromagnetic", "kind_of_order_is_decided_in_this_method": false}, "notes_on_the_results": {"notes": ["Every transition is moved up by 1.52 eV, which makes the least direct gap 1.81 eV, as in HSE06. The band gap in HSE06 is 1.71 eV, and without phonons nothing is absorbed between the two.", "The transition across r²SCAN+rVV10's least direct gap, at L, is forbidden or nearly so: its Kane energy 2|p|²/m is under 0.01 eV. No transition at that point up to 3.0 eV higher has a mean Kane energy of 1 eV.", "The polarisations' onsets lie close together: their spread, from where one reaches 1 per μm to where all do, is 0.07 eV.", "Up to 9 eV, the mean ε₂, smoothed by 0.1 eV, has 5 peaks, of which the lowest in energy and the most prominent are 1.4 at 2.1 eV, 0.64 at 3.1 eV, 3.5 at 6.9 eV and 6.5 at 9.0 eV.", "Light of 589 nm lies above the direct gap, so the index there is the real part of a complex one, which we haven't tested and which can change fast with the wavelength. The mean index doesn't rise from 656 nm to 486, where it is 2.17 and 1.86, so it has no Abbe number.", "The mean indices, the absorption, its onsets and the efficiency are from n and k averaged over the three principal polarisations, whose permittivities are the eigenvalues of the complex tensor. The electronic permittivity is the mean of those eigenvalues in the static limit, and so needn't be the mean index squared. At 589 nm the three polarisations have indices of 1.71, 1.71 and 2.25, and coefficients 4πk/λ of 3.3, 3.3 and 23 per μm. Where the polarisations differ much, a real film or powder can be far from their mean, depending on its grains' size and orientation.", "Sunlight (AM1.5G) offers 22.1 mA/cm² above the band gap of 1.71 eV, of which a film 500 nm thick on a mirror, with no reflection at its front, absorbs 17.5 by direct transitions. With only the radiative loss of a perfect absorber with that gap, a film's efficiency would be 22.7%. That is as uncertain as the absorption near the edge.", "The shift exceeds the gap that it corrects, so the strength of the absorption near the edge is uncertain. Where that absorption is strong, the index is uncertain too, even at long wavelengths. In a magnet one shift for all transitions is crude, and those within an ion's own shell, which colour many such crystals, are missing. Its magnetic order, with its orbitals, has less symmetry than the given structure, and so adds to any difference between polarisations. Domains, or warmth, would average that part out. With Am, spin–orbit coupling could lower the edge by anything from almost nothing to about 1.2 eV, and no value from this spectrum is corrected for that. If p, d or f levels of Am and I form a band edge, spin–orbit coupling mixes them, which can brighten a weak or forbidden transition, though not one that parity forbids. r²SCAN+rVV10 misplaces the f levels of Am, so the transitions from or to them are unreliable.", "The order of its orbitals, or a slight distortion, splits polarisations that the given structure makes alike, so the spread of the onsets is unsure, and the birefringence may owe something to that order.", "The remaining notes are on the crystal's structure and ground state.", "The magnetic order is undecided, since the lowest states are too close to rank with confidence. The spins lie 8.6 Å or more apart and hardly couple, so they would be paramagnetic at all but the lowest temperatures.", "A distortion to a lower symmetry strains the crystal by up to 1.6% and shifts atoms by up to 0.02 Å, which is averaged out in the structure that is given."]}, "run_times": {"this_property": ["HSE06 single point with band energies, 2 runs (10 atoms, 16 k-points, bands at 2 k-points, spin-polarised): 2.1 to 3.6 min each on 16 vCPUs (Intel Xeon).", "PBEsol+U single point, 2 runs (10 atoms, 9 k-points, spin-polarised): 13 s to 1.7 min each on 4 vCPUs (Intel Xeon).", "PBEsol+U search for the lowest filling of the orbitals (10 atoms, 9 k-points, spin-polarised, light settings): 3.4 min on 4 vCPUs (Intel Xeon).", "r²SCAN+rVV10 single point with independent-particle optics, 2 runs (10 atoms, 108 k-points, spin-polarised): 51 s (1 k-point for the optics, 27 empty bands) and 19 min (87 empty bands, k·p interpolation between the k-points) on 16 vCPUs (Intel Xeon).", "Together these used 7.1 vCPU-hours."]}}